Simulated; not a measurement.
{"formula": "BaSrPdIn", "space_group": "R3m", "property": "optical response and colour of a metal", "method": {"name": "r²SCAN+rVV10", "program": "dft", "known_error": "In our tests on 21 metals, its reflectance near 633 nm missed the measured one by 4 percentage points in the median, but by 19 to 28 in copper, TiN and AuAl₂, and in an earlier test by 38 in VN."}, "notes": ["The spectrum is that of independent particles, without local fields or spin–orbit coupling. The free electrons' damping isn't calculated, but taken as 0.1 eV. The transitions between bands are smeared by 0.1 eV, and their lifetimes, which would smooth peaks and dips, are left out.", "A reflectance is a flat surface's at normal incidence, and the colour is that of its mirror reflection in daylight. They and ε are means over polarisations. The film is free-standing and has that mean ε, and the sunlight is AM1.5G. The sphere is far smaller than the wavelength, and a value for a range is a mean over photon energy. The dip is the lowest clear local minimum from 390 to 750 nm, and its place is only rough.", "These are the figures of the magnetic order that is given, and can change much with that order. The plasma energy and colour can be far off if the moments are false. Local fields would change ε most for light polarised perpendicular to its layers.", "The lowest plasmon is taken as the first energy at which ε₁ rises through zero with an ε₂ under 2, or under 5 if that zero is sharp. The strongest peak of energy loss can lie far higher.", "The remaining notes are on the crystal's structure and ground state.", "r²SCAN+rVV10 can give a metal moments that are too large, or that the real one lacks, and can choose the wrong order."], "caution": "The crystal's structure or ground state is in some doubt; see the notes after the results.", "structure": {"cell": {"a": 4.707, "c": 24.233}, "sites": [["Ba", "3a", 0, 0, 0], ["Sr", "3a", 0, 0, 0.1722], ["Pd", "3a", 0, 0, 0.4225], ["In", "3a", 0, 0, 0.758]], "relaxed_in": "r²SCAN+rVV10", "starting_structure": "a calculated one from the Alexandria database"}, "values": {"unscreened_plasma_energy_of_free_electrons_eV": 3.29, "least_unscreened_plasma_energy_over_polarisations_eV": 2.79, "polarisation_of_plasmon_and_onset": "across c", "lowest_plasmon_eV": 6.41, "interband_onset_eV": null, "reflectance_percent": {"450 nm": 37, "550 nm": 58, "633 nm": 57, "650 nm": 60}, "permittivity_at_633_nm": {"ε1": -5.9, "ε2": 7.3}, "dip_in_reflectance": {"wavelength_nm": 420, "reflectance_percent": 33}, "interband_ε2": {"0.5 eV": 39, "0.75 eV": 31, "1 eV": 31, "1.25 eV": 20, "1.5 eV": 16, "2 eV": 7.1, "3 eV": 4.6, "5 eV": 2.7}, "plasmonic_quality_−ε1/ε2_at_633_nm": 0.8, "colour_CIELAB": {"L*": 80, "a*": -6, "b*": 17, "C*": 19}, "sunlight_absorbed_by_an_opaque_piece_percent": 41, "daylight_through_a_10_nm_film_percent": 54, "width_of_hyperbolic_range_eV": 0.0, "absorption_of_a_small_sphere_in_water_um2_per_um3": {"400 to 700 nm": 45, "700 to 1350 nm": 7.3}, "mean_interband_ε2_from_800_to_2500_nm": 27}, "ground_state": {"method": "r²SCAN+rVV10", "program": "dft", "energy_above_hull_meV_per_atom": 113, "magnetic_order": "ferromagnetic", "kind_of_order_is_decided_in_this_method": false}, "notes_on_the_results": {"notes": ["The free electrons' plasma energy is 3.29 eV (3.5 across c and 2.8 along c). The plasmon is given for light polarised across c, where the crystal conducts best. That polarisation's ε₁ first rises through zero at 3.91 eV, but with an ε₂ of 2.9 that is too damped to count as a plasmon. With such a loss a zero counts only if its width is under a fifth of its energy, and this one's width is 1.30 eV. The lowest zero that is sharp, or has little loss, is the plasmon at 6.41 eV. By axis, the lowest plasmons are: 6.41 eV (a zero at 3.91 eV is too damped) across c and 5.18 eV (a zero at 2.71 eV is too damped) along c.", "Up to 8 eV, the mean ε₂ of the transitions between bands has a local peak of 4.8 at 3.1 eV. For light polarised across c, the ε₂ of the transitions between bands is already over 1 at 0.3 eV, the lowest energy that is looked at, so no onset is given. A clear window, in which it stays under 1 just above the plasmon, is looked for only where the plasmon lies under 5 eV.", "At 633 nm, by axis, ε is −7.7 + 8.2i across c and −2.2 + 5.5i along c. Depending on the polarisation, it reflects 64% across c and 44% along c, a contrast of 21 points by the unrounded values.", "Between 0.5 and 5 eV, a small sphere of it in water absorbs with its most prominent peak at 2.60 eV, where its cross-section for each volume is 72 μm² per μm³ and ε is −3.2 + 3.1i for the polarisation that absorbs most. The sphere's plasmon needs ε₁ near −3.5 and a small ε₂.", "From 5.19 eV to 6.40 eV, ε₁ is negative for one polarisation and positive for another, and that is the widest of several such stretches. But to count as hyperbolic it has to be larger in size than ε₂ in both, and no such range is 0.05 eV wide. Within that stretch it comes nearest at 5.64 eV, where ε is −0.60 + 2.4i across c and 0.81 + 1.7i along c.", "The remaining notes are on the crystal's structure and ground state.", "The magnetic order is undecided, since no order with opposed spins was tried."]}, "run_times": {"this_property": ["r²SCAN+rVV10 single point with independent-particle optics (4 atoms, 1,372 k-points, 83 bands, k·p interpolation between the k-points, spin-polarised): 38 s on 16 vCPUs (AMD EPYC)."]}}